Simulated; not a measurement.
{"formula": "Nb4Ni2C", "space_group": "Fd-3m", "property": "relaxed structure and formation energy", "method": {"name": "r²SCAN", "program": "dft", "known_error": "On alloys and other crystals with few anions or none in our tests, it missed measured formation enthalpies by 0.05 eV per atom and volumes by 1.5% on average. Its competing phases and elements may have used one too. Put on one zero, their energies agreed within 0.13 meV per atom in nine of ten, but about one magnetic run in fifty ended in another state."}, "notes": ["A learned potential took the relaxation's first steps, and DFT finished it. No distortion of lower symmetry was looked for, except any that an order of spins or orbitals brings, so the crystal may be unstable against one.", "The hull is built from a list of measured and predicted phases of these elements, in the same method. Most of those were relaxed by a learned potential and then loosely by DFT, which in a few left the potential's cell as it was.", "In our tests the cohesive energies of 22 transition metals missed by 0.4 eV per atom on average, and a compound carries its elements' errors in proportion.", "The states at the Fermi level are averaged over about 0.1 eV.", "A label such as Nb1 counts that element's sites, in the structure's order.", "The formation energy is relative to bcc Nb, ferromagnetic fcc Ni and graphite.", "Our list of phases has no other structure of this formula, so none was compared."], "values": {"formation_energy_eV_per_atom": -0.399, "energy_above_hull_meV_per_atom": 0, "cohesive_energy_eV_per_atom": 6.49, "band_gap_eV": 0.0, "states_at_fermi_level_per_eV_per_atom": 1.04, "unenhanced_sommerfeld_coefficient_mJ_per_K2_per_mol_of_atoms": 2.45, "density_g_per_cm3": 8.4, "volume_Å3_per_atom": 14.15, "magnetic_order": "none", "dimensions_of_bonding": 3, "is_polar": false, "nearest_neighbours_Å": {"Nb–C": 2.17, "Nb–Ni": 2.5}, "neighbours": {"Nb1": "6 Ni at 2.50 Å and 6 Nb at 3.04 Å [icosahedron]", "Nb2": "2 C at 2.17 Å (143° apart), 4 Ni (2 at 2.83 and 2 at 3.06 Å) and 10 Nb (4 at 3.03, 2 at 3.04 and 4 at 3.11 Å)", "Ni": "9 Nb (3 at 2.50, 3 at 2.83 and 3 at 3.06 Å) and 3 Ni at 2.60 Å [icosahedron]", "C": "6 Nb at 2.17 Å [CNb₆ octahedron]"}, "lowest_mixture_of_other_formulas": [{"formula": "Nb7Ni6", "space_group": "R-3m", "share_of_atoms": 0.495, "formation_energy_eV_per_atom": -0.21, "structure_is_from": "the Materials Project"}, {"formula": "Nb2C", "space_group": "Pnma", "share_of_atoms": 0.429, "formation_energy_eV_per_atom": -0.591, "structure_is_from": "the Materials Project"}, {"formula": "NbNi3", "space_group": "Pmmn", "share_of_atoms": 0.076, "formation_energy_eV_per_atom": -0.281, "structure_is_from": "the Materials Project"}], "energy_above_that_mixture_meV_per_atom": -20}, "structure": {"origin_choice": 2, "cell": {"a": 11.66}, "sites": [["Nb", "16c", 0, 0, 0], ["Nb", "48f", 0.4414, 0.125, 0.125], ["Ni", "32e", 0.2038, 0.2038, 0.2038], ["C", "16d", 0.5, 0.5, 0.5]], "relaxed_in": "r²SCAN", "before_relaxation": {"source": "a calculated one from the Materials Project", "space_group": "Fd-3m", "origin_choice": 2, "cell": {"a": 11.708}, "sites": [["Nb", "16c", 0, 0, 0], ["Nb", "48f", 0.4415, 0.125, 0.125], ["Ni", "32e", 0.2039, 0.2039, 0.2039], ["C", "16d", 0.5, 0.5, 0.5]]}}, "notes_on_the_results": {"notes": ["The relaxed crystal is itself among the listed phases, one from the Materials Project, and the Materials Project or the COD lists a sample in its space group.", "No lower state came from starting with parallel or opposed spins."]}, "run_times": {"relaxation_and_ground_state": ["r²SCAN single point, 20 runs: from 9 s (28 atoms, 5×5×5 k-mesh, light settings) to 4.7 min (56 atoms, 54 k-points, spin-polarised, light settings) on 4 vCPUs, summing to 25 min.", "r²SCAN single point (56 atoms, 64 k-points, spin-polarised, light settings): 5 s on one H100 GPU.", "r²SCAN relaxation (28 atoms, 5×5×5 k-mesh, 5 steps): 22 s on 4 vCPUs (AMD EPYC 9R45).", "r²SCAN single point with band energies (28 atoms, 5×5×5 k-mesh, bands at 29 k-points): 45 s on 4 vCPUs (Intel Xeon Platinum 8259CL).", "Together these used 1.7 vCPU-hours and 5 s of an H100."]}}